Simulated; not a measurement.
{"formula": "KF", "space_group": "Fm-3m", "property": "the optical frequencies, with the atoms that move in each", "method": {"name": "lattice dynamics at Γ, starting from the crystal as relaxed in RPBE", "program": "our DFT code", "run_in": "RPBE", "as_run": ["Our DFT code calculated the vibrations at Γ by perturbation theory in RPBE, for the relaxed crystal."], "in_general": "The harmonic frequencies at the zone centre of the primitive cell are calculated in the ground state's own method and magnetic order, for a metal or an insulator. They leave out the longitudinal shift, anharmonicity and the rest of the zone, so they can't show that a crystal is stable. Against 15 or more crystals' measurements, r²SCAN's and HSE06's highest frequency was typically 2 or 3% off, more if soft. Our DFT code gives the force constants, or VASP the forces on displaced atoms, from which our own scripts take them. The scripts impose the crystal's symmetry and the acoustic sum rule, and find the modes."}, "notes": ["Our DFT code calculated the vibrations at Γ by perturbation theory in RPBE, for the relaxed crystal."], "structure": {"cell": {"a": 5.583}, "sites": [["K", "4a", 0, 0, 0], ["F", "4b", 0.5, 0.5, 0.5]], "relaxed_in": "RPBE", "starting_structure": "a measured one from the Crystallography Open Database"}, "values": {"lowest_optical_vibration_at_Γ_in_cm⁻¹": 138, "highest_vibration_at_Γ_without_the_longitudinal_shift_in_cm⁻¹": 138}, "notes_on_the_results": {"notes": ["Optical vibrations at Γ in cm⁻¹: 138 (×3). Its kinetic energy is 67% F and 33% K. In a polar crystal these are the transverse frequencies.", "Each element's frequency in cm⁻¹, if one of its atoms moved in every primitive cell, all in step, with the other atoms held, as a root mean square over sites and directions: K 79 and F 114. That leaves out the forces between an atom and its own copies, the nearest 3.9 Å away, so an atom that moved alone could be far faster. The root mean square of all the frequencies at Γ, with the three acoustic ones as zero, is 98 cm⁻¹."]}, "run_times": {"this_calculation": ["Our DFT code, RPBE DFPT Γ-point phonons with their ground state (2 atoms, 6×6×6 k-mesh): 2 s on 4 vCPUs (Intel Xeon)."]}}